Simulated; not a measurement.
{"formula": "CoSO4", "space_group": "P3_121", "property": "refractive index and optical absorption", "method": {"name": "r²SCAN+U by independent particles, moved to HSE06's gap, without excitons, local fields, phonons or spin–orbit coupling", "program": "dft", "known_error": "We have no test on magnets, and in our tests on 54 other crystals with direct gaps over 1.2 eV, it missed the refractive index measured below the gap by 3% on average."}, "notes": ["In a magnet one shift for all transitions is crude, and those within an ion's own shell, which colour many such crystals, are missing.", "The onsets share the error of HSE06's gap. In our tests on 44 magnetic insulators of 3d metals, HSE06 missed the measured gap, mostly an edge of absorption, by 0.7 eV on average, and was usually too wide.", "The remaining notes are on the crystal's structure and ground state.", "In our tests on oxides, the gap in r²SCAN with a U missed measured ones by 0.5 eV on average, and was about as often too wide as too narrow.", "r²SCAN+U can choose the wrong magnetic order, or give one to a crystal that really has none."], "caution": "Some of these results are doubtful; see the notes after them.", "values": {"refractive_index_at_long_wavelengths": 1.63, "electronic_permittivity": 2.65, "refractive_index_at_589_nm": 1.64, "refractive_index_at_589_nm_by_polarisation": {"across c": 1.64, "along c": 1.66}, "birefringence_at_long_wavelengths": 0.019, "birefringence_at_589_nm": 0.02, "abbe_number": 56, "onset_of_direct_absorption_at_1_per_μm_eV": 5.2, "onset_above_band_gap_eV": 0.03, "onset_of_direct_absorption_at_10_per_μm_eV": 6.21, "direct_absorption_at_589_nm_per_μm": 0, "efficiency_of_an_ideal_solar_cell_0.5_μm_thick_by_direct_absorption_percent": 0.0}, "structure": {"cell": {"a": 4.879, "c": 11.536}, "sites": [["Co", "3a", 0.4641, 0, "1/3"], ["S", "3b", 0.4556, 0, "5/6"], ["O", "6c", 0.062, 0.6592, 0.2694], ["O", "6c", 0.1406, 0.7233, 0.8079]], "relaxed_in": "r²SCAN+U (U = 2.3 eV on Co)", "starting_structure": "a calculated one from the Alexandria database"}, "ground_state": {"method": "r²SCAN+U", "program": "dft", "energy_above_hull_meV_per_atom": 42, "magnetic_order": "antiferromagnetic"}, "notes_on_the_results": {"notes": ["Every transition is moved up by 1.18 eV, which makes the least direct gap 5.20 eV, as in HSE06. The band gap in HSE06 is 5.17 eV, and without phonons nothing is absorbed between the two.", "The transition across r²SCAN+U's least direct gap is weak: its Kane energy 2|p|²/m is 0.04 eV, as a mean over polarisations (0.00 across c and 0.11 along c). No transition at that point up to 3.0 eV higher has a mean Kane energy of 1 eV.", "Some polarisation reaches 1 per μm at 5.20 eV, and at 5.30 eV all of them do, a spread of 0.10 eV. By axis, it is first reached at 5.22 eV across c and 5.20 eV along c.", "Up to 12 eV, the mean ε₂, smoothed by 0.1 eV, has peaks of 0.49 at 5.7 eV and 0.90 at 6.7 eV.", "The order of its spins splits polarisations that the given structure makes alike, so the spread of the onsets is unsure, and the birefringence may owe something to that order.", "The remaining notes are on the crystal's structure and ground state.", "The crystal lies 42 meV per atom above another structure of this formula, one from the Materials Project in space group Cmcm."]}, "run_times": {"this_property": ["HSE06 single point with band energies (36 atoms, 15 k-points, bands at 6 k-points, spin-polarised): 3.0 min on 16 vCPUs (AMD EPYC).", "r²SCAN+U single point with independent-particle optics (36 atoms, 128 k-points, 275 bands, k·p interpolation between the k-points, spin-polarised): 4.8 min on 16 vCPUs (AMD EPYC).", "r²SCAN+U single point with independent-particle optics (36 atoms, 128 k-points, 1 k-point for the optics, 91 empty bands, spin-polarised): 2.7 min on 16 vCPUs (AMD EPYC).", "Together these used 2.8 vCPU-hours."]}}